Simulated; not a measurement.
{"formula": "ZrTe2I2", "space_group": "C2/m", "property": "electric field gradients and quadrupole couplings", "method": {"name": "r²SCAN+rVV10", "program": "dft", "known_error": "In our tests on 74 crystals, 83 quadrupole couplings of various elements lay typically 10% from the measured ones, and within 25% four times in five, though small ones can be far off."}, "notes": ["The gradients are for atoms at rest. Vzz is the tensor's principal value of largest size. A coupling is the size of eQVzz/h, for the isotope's tabulated quadrupole moment Q (Stone, IAEA, INDC(NDS)-0833, 2021). A site's number counts its element's sites in the structure's order.", "Spin–orbit coupling is left out, which can move the gradients at and beside Te and I. In our tests it moved some heavy elements' by next to nothing, and Bi's in Bi₂Se₃ by over half.", "The remaining notes are on the crystal's structure and ground state.", "With spin–orbit coupling a gap in r²SCAN+rVV10 is usually too narrow, so it needn't be nearer the real one than the gap without."], "caution": "Some of these results are doubtful; see the notes after them.", "structure": {"cell": {"a": 7.38, "b": 13.452, "c": 7.662, "beta": 112.69}, "sites": [["Zr", "4g", 0, 0.1378, 0], ["Te", "4i", 0.1314, 0, 0.3366], ["Te", "4i", 0.34, 0, 0.115], ["I", "8j", 0.2266, 0.2124, 0.7587]], "relaxed_in": "r²SCAN+rVV10", "starting_structure": "a calculated one, made by putting other elements into a structure from the Materials Project or the Crystallography Open Database and relaxing it with the learned potential PET-OMat"}, "values": {"sites": {"Zr": {"Vzz_1e21_V_per_m2": -1.96, "asymmetry": 0.61, "isotope": "91Zr", "quadrupole_coupling_size_MHz": 8.34, "highest_NQR_line_MHz": 2.35}, "Te1": {"Vzz_1e21_V_per_m2": 58.8, "asymmetry": 0.07}, "Te2": {"Vzz_1e21_V_per_m2": 62.9, "asymmetry": 0.13}, "I": {"Vzz_1e21_V_per_m2": 25.3, "asymmetry": 0.99, "isotope": "127I", "quadrupole_coupling_size_MHz": 421, "highest_NQR_line_MHz": 112}}}, "ground_state": {"method": "r²SCAN+rVV10", "program": "dft", "energy_above_hull_meV_per_atom": 13, "magnetic_order": "none"}, "notes_on_the_results": {"notes": ["By Löwdin's projections, I's p orbital along the axis of Vzz holds 1.64 electrons, and the two across it 1.82 each on average. These counts move charge from anions to cations, so they compare only between sites with like neighbours, and to about 0.03 electron. In our tests an imbalance of under 0.2 electron followed the gradient poorly.", "Where the asymmetry is near 1, Vzz's sign and axis say little.", "The remaining notes are on the crystal's structure and ground state.", "At its size, the gap in r²SCAN+rVV10 is typically 20 to 40% too narrow, by our tests, and can be under half the real one."]}, "run_times": {"this_property": ["r²SCAN+rVV10 single point with electric field gradients (10 atoms, 5×5×5 k-mesh): 16 s on 16 vCPUs (Intel Xeon).", "r²SCAN+rVV10 single point (10 atoms, 5×5×5 k-mesh): 12 s on 16 vCPUs (Intel Xeon).", "Together these used 7.5 vCPU-minutes."]}}